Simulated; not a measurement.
{"property": "hyperfine couplings of a paramagnetic defect, as ESR and ENDOR would see them", "host": "hafnon, HfSiO₄", "formula": "HfSiO4", "defect": "Si on a site of Hf next to a vacancy of Hf", "symbol": "Si_Hf–v_Hf", "charge": -1, "spin_S": "1/2", "method": "Every coupling is calculated by DFT, and not measured, in the plane-wave PAW program VASP 6.6.1 (a patched build), with the tensors as in Szász, Hornos, Marsman and Gali (Phys. Rev. B 88, 075202). Each is under its method's name: the screened hybrid HSE06; DD-PBE0, an unscreened hybrid with a share of 1/ε∞ = 0.269 of exact exchange (with ε∞ from r²SCAN in our DFT code); the meta-GGA r²SCAN; or the GGA PBEsol. With less exact exchange a trapped carrier tends to spread further. The cell has 180 sites, on r²SCAN's lattice from our DFT code, with the Γ point alone, a cutoff of 400 eV and the PAW files Hf_sv, O and Si_GW. The starting structure and the spin came from an earlier search over sites, shapes and spins, in r²SCAN and HSE06 in our DFT code. HSE06 relaxed it at that spin, aiming at forces under 0.05 eV/Å. Each method was then made self-consistent at that one structure and spin, from HSE06's orbitals. The contact term includes VASP's perturbative term for the core's polarisation at O, which VASP finds with a GGA's potential in every method. It leaves out the frozen core's polarisation at Hf and Si. No quadrupole coupling is given for Hf, as the field gradient there depends too much on the PAW file or on spin–orbit coupling. The calculation is scalar-relativistic, with no spin–orbit coupling, and so has no g shift and no orbital term. It has no vibrations either. Nuclear spins, moments and abundances are from EasySpin's table, after Stone (IAEA INDC(NDS)-0658 and 0650).", "lab_check": "For nuclei other than transition-metal guests' own, the method passed its check against 73 measured couplings of 45 centres: HSE06's median error in a coupling's size was 7%, with 65 within 30%. DD-PBE0's was 7%, r²SCAN's 10% and PBEsol's 19%. HSE06's median error in 16 measured quadrupole couplings' sizes was 8%, and 58 of 71 centres had the point group of their source's model. Signs weren't checked, and many of the measured values were read from abstracts or from others' tables. Another 8 measured centres have no finished calculation.", "known_error": "In tests in HSE06 on a few centres, the largest coupling of the atom with the most spin changed by up to 7% in a cell twice as large (5 centres, in SiC, AlN, Si₃N₄ and HfO₂), by up to 3% with a higher cutoff and finer grids (9 centres), and by under 1% when relaxed further (10). In the first two of those tests, weaker couplings changed by up to 11% and 6%. All of those were at the Γ point. For five more centres in smaller cells of InGaZnO₄, In₂O₃ and ZnO, three of them at a mean-value point, the higher cutoff and finer grids changed none by over 4%. In narrower gaps the spin reaches further, and the errors are larger: for Se⁺ in Si, in PBEsol, 512 sites on a mesh changed the nearest Si's coupling by about 20%, and a weaker one by over a factor of two. Each PAW file was tested on a few small radicals or free ions, against all-electron X2C in PySCF in the same functional, with the coupling's operator by our own code. Each isotope below has VASP's error in a for the worst test with s-like spin, and for the worst with pure p or d spin, whose a comes from polarisation alone, where there was such a test. Those errors are percentages of the all-electron HSE06 value, and a positive one lies on the side away from zero. With p or d spin, much of r²SCAN's and PBEsol's difference from HSE06 in a is this error in the core's treatment, so b and the atoms' spins compare the functionals more fairly. The field gradients weren't tested in that way. Quadrupole couplings of B, Zn, Ga, Ge and In may be somewhat off. Searching 61 defects again, with three times the random moves, found a lower state at 7 of their 183 stable charges (4%).", "definitions": "Couplings are for H = S·A·I, with the state's whole spin S, and include the sign of the isotope's magnetic moment. The isotropic part a is the contact term. The axial part b is half of the dipolar principal value of largest size, so an axial tensor has a + 2b along its axis and a − b across it. At g = 2, 28.0 MHz splits a line by 1 mT. Vzz is the electric field gradient's principal value of largest size, and η is |Vxx − Vyy|/|Vzz|. In the methods other than HSE06, b and Vzz are from the principal values whose axes lie nearest to HSE06's. An atom's spin is the net spin, in electrons, of all the space that is nearer to it than to any other atom, so a vacancy's is shared among its neighbours. The parts by angular momentum are those within its PAW sphere, which misses much of a diffuse orbital and can take in some of a neighbour's. Places are in Å from the defect's middle. They and the axes are in the Cartesian frame of the primitive cell below. A small v is a vacancy.", "structure_in_HSE06": {"in_words": "One Si lies between the sites, with 4 O at 1.59 to 1.67 Å. An 8-fold site of Hf is empty, 2.01 Å from the Si. An 8-fold site of Hf is empty, 2.13 Å from the Si. The two empty sites are 3.61 Å apart. Of the host's other atoms, these have drawn together: O–O from 2.83 to 1.46 Å. A host's atom between the sites, with an empty site beside it, has sometimes just swung aside, with its bonds whole.", "atoms_as_element_x_y_z_spin": ["Si -0.67 -0.05 0.00 0.00", "O 0.19 -0.38 -1.30 0.00", "O 0.18 0.22 1.33 0.00", "O -1.71 -1.32 0.23 0.00", "O -1.65 1.29 -0.18 0.00", "O 1.84 2.02 0.29 0.00", "O 0.30 -3.67 1.20 0.88", "O 2.49 -1.60 0.37 0.01", "O 0.30 3.86 -1.05 0.00", "O 0.91 2.69 1.20 0.00", "O 1.65 1.68 -2.77 0.00", "O -1.02 1.68 -2.84 0.00", "O 1.65 -1.67 2.89 0.01", "O 0.32 -3.00 -1.38 0.00", "O -1.04 -1.67 2.87 0.00", "Si -3.00 -1.59 -0.80 0.00", "Si 0.33 1.68 -3.68 0.00", "Si -2.97 1.60 0.78 0.00", "Si 0.41 1.49 2.29 0.00", "Si 0.31 -1.69 -2.26 0.00"]}, "spin_on_all_atoms_by_element": {"HSE06": {"Hf": -0.01, "O": 1.01, "Si": -0.01}, "DD-PBE0": {"Hf": -0.01, "O": 1.01, "Si": -0.01}, "r²SCAN": {"Hf": -0.01, "O": 1.02, "Si": -0.01}, "PBEsol": {"Hf": -0.01, "O": 1.02, "Si": -0.01}}, "isotopes": {"²⁹Si": {"I": "1/2", "γ/2π_MHz/T": -8.465, "natural_abundance_percent": 4.6832, "tests_on_radicals": {"with s-like spin": {"all_electron_a_in_HSE06_MHz": -416, "VASP's_error_percent": {"HSE06": 1, "r²SCAN": -5, "PBEsol": 2}}, "with pure p spin": {"all_electron_a_in_HSE06_MHz": -145, "VASP's_error_percent": {"HSE06": 3, "r²SCAN": -15, "PBEsol": 8}}, "VASP's_error_in_b_in_HSE06_percent": -1}}, "¹⁷O": {"I": "5/2", "γ/2π_MHz/T": -5.774, "Q_barn": -0.0256, "natural_abundance_percent": 0.038, "tests_on_radicals": {"with s-like spin": {"all_electron_a_in_HSE06_MHz": -275, "VASP's_error_percent": {"HSE06": 3, "r²SCAN": 15, "PBEsol": 6}}, "with pure p spin": {"all_electron_a_in_HSE06_MHz": -58.8, "VASP's_error_percent": {"HSE06": 5, "r²SCAN": 69, "PBEsol": 19}}, "VASP's_error_in_b_in_HSE06_percent": 2}}, "¹⁷⁷Hf": {"I": "7/2", "γ/2π_MHz/T": 1.728, "Q_barn": 3.37, "natural_abundance_percent": 18.6, "tests_on_radicals": {"with pure d spin": "none", "with s-like spin": {"all_electron_a_in_HSE06_MHz": 511, "VASP's_error_percent": {"HSE06": 10, "r²SCAN": 10, "PBEsol": 12}}, "VASP's_error_in_b_in_HSE06_percent": -7}}}, "about_the_shells": "No symmetry was imposed on the runs. The approximate point group has those of the crystal's operations that keep the nearby atoms within 0.07 Å (0.2 Å in a flexible network, if its bonds match), and the main spins and their couplings within 15%, in HSE06 or on a mesh if one was run. Spins and tensors are averaged over it, since the supercell and its k-point often have less symmetry than the defect. Where they split like nuclei by more than that, the group found is too low. A shell is the nuclei of one element that lie about as far from the defect's middle and whose principal values match within about 5% of the largest, by symmetry or by chance. Its values are their mean, and its place, neighbours and axis are those of one of them. Only the defect's own atoms, those with the most spin and the most strongly coupled are given, and none that lies nearly as close to the defect's image in the next cell. The values are for one frozen structure, whose spin can be gathered on fewer atoms than ESR finds. A real centre that hops or tunnels between like distortions shows their average, and one on another of the host's sites may differ.", "approximate_point_group": "C1", "shells": [{"nucleus": "²⁹Si", "count": 1, "role": "the defect's own", "place_Å": "-0.67 -0.05 0.00", "from_the_nearest_atom_with_the_most_spin_Å": 3.94, "neighbours": "4 O at 1.59 to 1.67 Å", "spin_on_each_atom": {"HSE06": 0.0, "DD-PBE0": 0.0, "r²SCAN": 0.0, "PBEsol": 0.0}, "isotropic_a_MHz": {"HSE06": 0.01, "DD-PBE0": 0.02, "r²SCAN": 0.03, "PBEsol": 0.03}, "axial_b_MHz": {"HSE06": -0.22, "DD-PBE0": -0.22, "r²SCAN": -0.2, "PBEsol": -0.17}, "principal_values_in_HSE06_MHz": [-0.42, 0.24, 0.23], "axis_of_b_in_HSE06": "-0.24 0.92 -0.32"}, {"nucleus": "¹⁷O", "count": 1, "role": "the one with the most spin in HSE06", "place_Å": "0.30 -3.67 1.20", "neighbours": "1 Si at 1.70 Å and 1 Hf at 2.36 Å", "spin_on_each_atom": {"HSE06": 0.883, "DD-PBE0": 0.893, "r²SCAN": 0.785, "PBEsol": 0.603}, "spin_in_its_sphere_in_HSE06": {"s": 0.011, "p": 0.696}, "isotropic_a_MHz": {"HSE06": -40.9, "DD-PBE0": -42.2, "r²SCAN": -86.7, "PBEsol": -17.6}, "core's_part_of_a_in_HSE06_MHz": 110, "axial_b_MHz": {"HSE06": -130, "DD-PBE0": -132, "r²SCAN": -117, "PBEsol": -87.8}, "principal_values_in_HSE06_MHz": [-301, 91.0, 87.8], "axis_of_b_in_HSE06": "0.99 0.14 0.06", "quadrupole_coupling_eQVzz/h_MHz": {"HSE06": -14.7, "DD-PBE0": -14.9, "r²SCAN": -12.9, "PBEsol": -8.94}, "η_in_HSE06": 0.36}, {"nucleus": "²⁹Si", "count": 1, "place_Å": "0.34 -4.98 2.28", "from_the_nearest_atom_with_the_most_spin_Å": 1.7, "neighbours": "4 O at 1.61 to 1.70 Å", "spin_on_each_atom": {"HSE06": -0.005, "DD-PBE0": -0.004, "r²SCAN": -0.009, "PBEsol": -0.005}, "spin_in_its_sphere_in_HSE06": {"s": -0.004, "p": -0.009, "d": 0.002}, "isotropic_a_MHz": {"HSE06": 32.7, "DD-PBE0": 32.8, "r²SCAN": 33.1, "PBEsol": 26.8}, "axial_b_MHz": {"HSE06": -1.03, "DD-PBE0": -1.03, "r²SCAN": -0.88, "PBEsol": -0.68}, "principal_values_in_HSE06_MHz": [34.2, 33.3, 30.6], "axis_of_b_in_HSE06": "0.11 -0.57 0.82"}, {"nucleus": "¹⁷O", "count": 1, "place_Å": "-1.70 -4.88 -0.31", "from_the_nearest_atom_with_the_most_spin_Å": 2.78, "neighbours": "1 Si at 1.63 Å and 2 Hf at 2.11 to 2.32 Å", "spin_on_each_atom": {"HSE06": 0.025, "DD-PBE0": 0.024, "r²SCAN": 0.033, "PBEsol": 0.038}, "spin_in_its_sphere_in_HSE06": {"s": 0.001, "p": 0.023}, "isotropic_a_MHz": {"HSE06": -5.21, "DD-PBE0": -5.32, "r²SCAN": -6.52, "PBEsol": -3.28}, "core's_part_of_a_in_HSE06_MHz": 3.77, "axial_b_MHz": {"HSE06": -4.87, "DD-PBE0": -4.67, "r²SCAN": -6.09, "PBEsol": -6.27}, "principal_values_in_HSE06_MHz": [-14.9, -0.41, -0.28], "axis_of_b_in_HSE06": "0.60 0.59 0.54", "quadrupole_coupling_eQVzz/h_MHz": {"HSE06": 2.98, "DD-PBE0": 2.97, "r²SCAN": 2.73, "PBEsol": 2.59}, "η_in_HSE06": 0.88}, {"nucleus": "¹⁷⁷Hf", "count": 1, "place_Å": "0.35 -4.90 -0.82", "from_the_nearest_atom_with_the_most_spin_Å": 2.36, "neighbours": "8 O at 1.98 to 2.36 Å", "spin_on_each_atom": {"HSE06": -0.008, "DD-PBE0": -0.008, "r²SCAN": -0.009, "PBEsol": -0.007}, "spin_in_its_sphere_in_HSE06": {"p": -0.001, "d": -0.008}, "isotropic_a_MHz": {"HSE06": -11.9, "DD-PBE0": -11.8, "r²SCAN": -11.7, "PBEsol": -9.94}, "axial_b_MHz": {"HSE06": -0.49, "DD-PBE0": -0.49, "r²SCAN": -0.5, "PBEsol": -0.42}, "principal_values_in_HSE06_MHz": [-12.8, -11.6, -11.2], "axis_of_b_in_HSE06": "-0.15 0.57 0.81"}, {"nucleus": "¹⁷⁷Hf", "count": 1, "place_Å": "0.35 -4.89 5.26", "from_the_nearest_atom_with_the_most_spin_Å": 4.24, "neighbours": "8 O at 2.08 to 2.30 Å", "spin_on_each_atom": {"HSE06": 0.0, "DD-PBE0": 0.0, "r²SCAN": 0.0, "PBEsol": 0.0}, "isotropic_a_MHz": {"HSE06": -1.36, "DD-PBE0": -1.31, "r²SCAN": -1.4, "PBEsol": -1.51}, "axial_b_MHz": {"HSE06": 0.13, "DD-PBE0": 0.13, "r²SCAN": 0.15, "PBEsol": 0.15}, "principal_values_in_HSE06_MHz": [-1.54, -1.45, -1.09], "axis_of_b_in_HSE06": "1.00 -0.05 0.07"}, {"nucleus": "¹⁷⁷Hf", "count": 1, "place_Å": "0.33 -8.20 0.73", "from_the_nearest_atom_with_the_most_spin_Å": 4.55, "neighbours": "8 O at 2.10 to 2.26 Å", "spin_on_each_atom": {"HSE06": -0.001, "DD-PBE0": -0.001, "r²SCAN": -0.001, "PBEsol": -0.001}, "isotropic_a_MHz": {"HSE06": -1.33, "DD-PBE0": -1.31, "r²SCAN": -1.28, "PBEsol": -1.23}, "axial_b_MHz": {"HSE06": -0.05, "DD-PBE0": -0.04, "r²SCAN": -0.05, "PBEsol": -0.07}, "principal_values_in_HSE06_MHz": [-1.42, -1.33, -1.24]}, {"nucleus": "²⁹Si", "count": 1, "place_Å": "-2.93 -4.89 0.75", "from_the_nearest_atom_with_the_most_spin_Å": 3.49, "neighbours": "4 O at 1.62 to 1.63 Å", "spin_on_each_atom": {"HSE06": 0.0, "DD-PBE0": 0.0, "r²SCAN": 0.0, "PBEsol": 0.0}, "isotropic_a_MHz": {"HSE06": 0.87, "DD-PBE0": 0.86, "r²SCAN": 1.14, "PBEsol": 1.01}, "axial_b_MHz": {"HSE06": -0.36, "DD-PBE0": -0.37, "r²SCAN": -0.33, "PBEsol": -0.25}, "principal_values_in_HSE06_MHz": [1.26, 1.21, 0.15], "axis_of_b_in_HSE06": "0.92 0.38 0.13"}], "agreement_between_methods": {"about": "Each is against HSE06. The overlap is 1 − Σ|s − s′|/Σ(|s| + |s′|) over all atoms, and is 1 where their spins are the same. The counts and the mean are over the shells above that have a principal value of 5 MHz or more in HSE06, and the mean is of the changes' sizes, in the principal value whose axis lies nearest to that of HSE06's largest. DD-PBE0 has nearly HSE06's share of exact exchange in this host, so their agreement is little test.", "DD-PBE0": {"overlap_of_the_atoms'_spins": 0.99, "shells_with_the_same_sign_of_a": "4 of 4", "same_strongest_shell": true, "mean_change_in_the_largest_principal_value_percent": 1}, "r²SCAN": {"overlap_of_the_atoms'_spins": 0.9, "shells_with_the_same_sign_of_a": "4 of 4", "same_strongest_shell": true, "mean_change_in_the_largest_principal_value_percent": 9}, "PBEsol": {"overlap_of_the_atoms'_spins": 0.72, "shells_with_the_same_sign_of_a": "4 of 4", "same_strongest_shell": true, "mean_change_in_the_largest_principal_value_percent": 19}}, "host_crystal": {"space_group": "I4_1/amd", "primitive_cell_Å": ["3.2906 3.2906 2.9854", "-3.2906 -3.2906 2.9854", "3.2906 -3.2906 -2.9854"], "supercell_matrix": [[3, 1, 1], [-1, 0, 2], [-2, -3, -2]], "nearest_image_Å": 13.7}, "run_times": ["a rough start in PBEsol or PBEsol+U, an HSE06 relaxation, and the couplings in HSE06 and then in the three other methods, in VASP (179 atoms): 10,450 s on 16 vCPUs (Intel Xeon)."]}